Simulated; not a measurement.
{"material": "YAg on InAs(001)", "family": "metallic compounds on III–V and II–VI semiconductors", "design": {"semiconductor": "InAs", "face": "(001)", "contact": "YAg"}, "name": "YAg on InAs(001)", "semiconductor": "InAs", "semiconductor_face": "(001)", "contact": "YAg", "contact_structure": "relaxed from COD 1509564", "contact_space_group": "Pm-3m", "spin": "none, so any magnetic order is left out", "terminating_element": null, "segregated_element": null, "method": "Periodic cells of alternating semiconductor and contact, each with two interfaces and its own orientation of the contact, which takes the strain. The learned potential PET-MAD chose each cell's endings and arrangement. Our DFT code then relaxed all but the semiconductor's middle in r²SCAN (PAW, 480 eV). A barrier joins r²SCAN's Fermi level to the bulk's HSE06 band edges through the electrostatic potential in that middle, with spin–orbit coupling in the valence edge. It and the interface energy are means of the cell's two interfaces. The interface energy is against the bulk semiconductor and the strained contact, whose strain energy is the learned potential's, at the chemical potentials given, which are in the middle of any range that is left free, and against the pure element for any added atoms. That with no reservoir has each cell at the potentials that favour it least, of those that the two crystals allow. A relaxation has settled once its forces are under 0.12 eV/Å and the next step promises under 0.03 eV, or once they are under 0.35 eV/Å and two steps have gained under 0.03 eV.", "check_against_measurements": {"summary": "This method failed its comparison with measurements on such contacts. Against 47 published barriers of cleanly laid contacts on III–V crystals, nearly all pure metals and two on an antimony-covered face, it was 0.30 eV off (root mean square), and 0.19 eV too low on average. The difference between two contacts on one crystal was 0.22 eV off, which is worse than the 0.17 eV of predicting none, though the difference between two semiconductors under one metal did beat that. These compounds, the ordered alloys and interface energies are unchecked. So these values are this method's, and aren't known to be a real contact's.", "properties": {}}, "notes": ["arsenic's chemical potential is against its layers as r²SCAN relaxed them, which lie much further apart than in grey arsenic", "every interface is clean and at 0 K; the search lets the outer 3 to 4 Å of each crystal mix, which for a reactive metal can take up most or all of the contact, as that may be only 11 Å thick", "the search is short and can miss the lowest arrangement, and the barriers have no image lowering or band bending", "the k-mesh is shifted to leave out the zone's centre, so states at a band's very edge aren't sampled; a negative barrier means that the Fermi level lies in the band, and its size is rough", "VASP supplied the band edges' small steps from the k-mesh to the true extrema, and the spin–orbit shift"], "caution": "Some of these results are doubtful; see the notes after them.", "electron_barrier_eV": -0.59, "hole_barrier_eV": 0.84, "hse06_band_gap_eV": 0.25, "interface_energy_J_per_m2": -1.35, "interface_energy_with_no_reservoir_J_per_m2": -0.95, "values_are": "means over the cells", "cells_without_a_result": 0, "barrier_standard_error_eV": 0.07, "barrier_standard_error_is": "from the 0.14 eV by which such a contact's cells usually scatter", "chemical_potentials_against_the_elements_eV": {"In": -0.39, "As": -0.39, "Y": -0.34, "Ag": -0.34}, "cells": [{"contact_face": "(100)", "contact_strains_percent": [-5.8, -5.8], "area_angstrom2": 93.3, "formula": "Ag24As46In40Y34", "electron_barrier_eV": -0.68, "hole_barrier_eV": 0.93, "interface_energy_J_per_m2": -1.7, "k_mesh": [4, 4, 1], "largest_force_eV_per_angstrom": 0.045, "relaxation_settled": true, "thickest_mixed_layer_angstrom": 5.4, "contact_atoms": 58, "contact_atoms_over_3.6_angstrom_from_the_semiconductors": 19, "structure_from_the_learned_potential": {"lattice_angstrom": [[4.319, 8.638, 0.0], [-8.638, 4.319, 0.0], [-4.63, 1.281, 40.527]], "species": ["Ag", "Ag", "Ag", "Ag", "Ag", "Ag", "Ag", "Ag", "As", "In", "In", "Y", "Y", "Y", "Y", "Y", "As", "As", "As", "As", "Y", "As", "Y", "In", "In", "Y", "As", "Y", "In", "As", "As", "As", "As", "In", "In", "In", "In", "In", "As", "As", "As", "As", "As", "In", "In", "In", "In", "In", "As", "As", "As", "As", "As", "In", "In", "In", "In", "In", "As", "As", "As", "As", "As", "In", "In", "In", "In", "In", "As", "As", "As", "As", "As", "In", "In", "In", "In", "In", "As", "As", "As", "As", "As", "In", "In", "In", "In", "In", "As", "As", "As", "As", "As", "In", "Y", "In", "Y", "Y", "Y", "As", "As", "In", "As", "As", "Y", "Y", "Y", "Y", "Y", "In", "As", "In", "Ag", "Ag", "Ag", "Ag", "Ag", "Ag", "Ag", "Ag", "Y", "Y", "Y", "Y", "Y", "Y", "Y", "Y", "Ag", "Ag", "Ag", "Ag", "Ag", "Ag", "Ag", "Ag", "Y", "Y", "Y", "Y", "Y", "Y", "Y", "Y"], "cartesian_positions_angstrom": [[0.849, 8.51, -17.413], [-0.152, 0.851, -17.258], [-1.996, 4.56, -16.901], [-4.61, 3.372, -17.196], [1.995, 5.283, -17.031], [-3.406, 11.01, -17.096], [-5.301, 6.456, -17.037], [-2.496, 7.418, -17.018], [-2.438, 1.957, -15.82], [-0.217, 6.383, -15.62], [-4.289, 8.921, -15.367], [2.732, 7.676, -15.208], [-6.534, 4.49, -15.118], [0.184, 3.146, -15.133], [-1.013, 9.591, -15.157], [-3.016, 5.665, -13.888], [-5.724, 6.97, -13.9], [-4.706, 3.233, -13.492], [-0.024, 0.578, -13.427], [0.358, 7.847, -13.409], [-2.538, 1.683, -12.706], [-0.887, 4.121, -12.628], [-4.346, 8.659, -12.028], [-2.413, 11.254, -11.759], [3.176, 7.158, -11.988], [-7.499, 6.676, -11.576], [-2.591, 6.622, -11.132], [0.22, 6.355, -11.03], [-2.215, 3.982, -10.163], [2.27, 4.469, -10.032], [-2.131, 8.772, -10.033], [2.102, 8.872, -10.117], [-6.604, 4.532, -9.946], [-4.456, 4.292, -8.488], [4.225, 8.643, -8.431], [0.02, 4.226, -8.424], [-4.288, 8.653, -8.325], [0.059, 8.653, -8.357], [-0.016, 10.809, -6.892], [-4.306, 6.433, -6.911], [-4.331, 10.834, -6.876], [0.002, 2.131, -6.855], [0.02, 6.436, -6.927], [2.16, 6.478, -5.344], [-2.16, 2.16, -5.344], [-2.16, 6.478, -5.344], [-2.16, 10.797, -5.344], [-6.478, 6.478, -5.344], [2.16, 8.638, -3.818], [-2.16, 4.319, -3.818], [-2.16, 8.638, -3.818], [-6.478, 4.319, -3.818], [2.16, 4.319, -3.818], [-4.319, 8.638, -2.29], [0.0, 0.0, -2.29], [0.0, 4.319, -2.29], [0.0, 8.638, -2.29], [-4.319, 4.319, -2.29], [-4.319, 10.797, -0.764], [0.0, 2.16, -0.764], [0.0, 6.478, -0.764], [-4.319, 2.16, -0.764], [-4.319, 6.478, -0.764], [-2.16, 6.478, 0.764], [-2.16, 10.797, 0.764], [-6.478, 6.478, 0.764], [2.16, 6.478, 0.764], [-2.16, 2.16, 0.764], [-2.16, 8.638, 2.29], [-6.478, 4.319, 2.29], [2.16, 4.319, 2.29], [2.16, 8.638, 2.29], [-2.16, 4.319, 2.29], [0.0, 4.319, 3.818], [0.0, 8.638, 3.818], [-4.319, 4.319, 3.818], [-4.319, 8.638, 3.818], [4.319, 8.638, 3.818], [0.0, 6.478, 5.344], [-4.319, 2.16, 5.344], [-4.319, 6.478, 5.344], [-4.319, 10.797, 5.344], [0.0, 2.16, 5.344], [-6.441, 6.527, 6.802], [2.173, 6.403, 6.922], [-2.176, 1.979, 6.782], [-2.187, 6.502, 6.872], [-2.156, 10.888, 6.872], [2.464, 8.578, 8.522], [-6.622, 8.488, 8.634], [-2.172, 4.187, 8.269], [-6.279, 4.532, 8.55], [-2.464, 8.712, 8.552], [-0.21, 5.47, 9.698], [0.006, 1.908, 9.499], [-4.656, 8.446, 10.499], [0.002, 8.594, 9.932], [-3.318, 11.262, 10.006], [-3.959, 4.501, 10.388], [-1.123, 3.495, 11.495], [-0.873, 10.855, 11.442], [-4.486, 6.567, 12.75], [-8.834, 4.492, 11.932], [0.317, 7.677, 12.621], [-1.2, 5.433, 13.439], [-5.78, 10.894, 13.069], [-2.737, 1.665, 13.11], [-6.424, 3.926, 13.4], [-2.229, 8.916, 13.171], [-7.866, 6.928, 13.643], [-3.669, 4.192, 14.354], [-4.976, 8.442, 14.982], [0.325, 7.829, 15.323], [-4.832, 13.305, 15.317], [-3.468, 10.704, 15.266], [-7.594, 9.183, 15.337], [-2.801, 6.801, 15.611], [-4.932, 2.082, 15.53], [-1.472, 3.263, 15.681], [-5.847, 5.824, 15.666], [-3.772, 4.472, 17.331], [-2.706, 1.134, 17.482], [-8.001, 6.797, 17.362], [-7.018, 3.592, 17.644], [-1.813, 8.911, 17.386], [-0.601, 5.783, 17.585], [-5.88, 10.928, 17.112], [-4.862, 7.764, 18.079], [-2.715, 6.459, 19.573], [-1.687, 3.463, 19.306], [-7.127, 9.053, 19.434], [-5.764, 5.432, 19.618], [-4.826, 2.402, 19.427], [0.655, 7.734, 19.476], [-9.249, 4.405, 19.446], [-3.793, 10.137, 19.554], [-3.636, 4.397, 21.515], [-2.66, 1.283, 21.451], [-8.13, 6.73, 21.072], [-6.957, 3.505, 21.663], [-1.636, 8.777, 21.175], [-0.5, 5.646, 21.611], [-5.963, 10.961, 21.43], [-4.918, 7.57, 21.695]]}, "structure_relaxed_in_r2scan": {"lattice_angstrom": [[4.319, 8.638, 0.0], [-8.638, 4.319, 0.0], [-4.659, 1.271, 40.445]], "species": ["Ag", "Ag", "Ag", "Ag", "Ag", "Ag", "Ag", "Ag", "As", "In", "In", "Y", "Y", "Y", "Y", "Y", "As", "As", "As", "As", "Y", "As", "Y", "In", "In", "Y", "As", "Y", "In", "As", "As", "As", "As", "In", "In", "In", "In", "In", "As", "As", "As", "As", "As", "In", "In", "In", "In", "In", "As", "As", "As", "As", "As", "In", "In", "In", "In", "In", "As", "As", "As", "As", "As", "In", "In", "In", "In", "In", "As", "As", "As", "As", "As", "In", "In", "In", "In", "In", "As", "As", "As", "As", "As", "In", "In", "In", "In", "In", "As", "As", "As", "As", "As", "In", "Y", "In", "Y", "Y", "Y", "As", "As", "In", "As", "As", "Y", "Y", "Y", "Y", "Y", "In", "As", "In", "Ag", "Ag", "Ag", "Ag", "Ag", "Ag", "Ag", "Ag", "Y", "Y", "Y", "Y", "Y", "Y", "Y", "Y", "Ag", "Ag", "Ag", "Ag", "Ag", "Ag", "Ag", "Ag", "Y", "Y", "Y", "Y", "Y", "Y", "Y", "Y"], "cartesian_positions_angstrom": [[0.993, 8.461, -17.362], [-0.268, 0.788, -17.202], [-1.873, 4.535, -16.939], [-4.526, 3.436, -17.06], [2.081, 5.419, -17.079], [-3.587, 11.032, -17.082], [-5.332, 6.52, -17.01], [-2.528, 7.39, -16.948], [-2.379, 1.938, -15.796], [-0.203, 6.395, -15.617], [-4.313, 8.928, -15.352], [2.743, 7.586, -15.018], [-6.587, 4.524, -15.12], [0.25, 3.215, -15.112], [-1.068, 9.592, -15.113], [-2.996, 5.699, -13.895], [-5.698, 6.979, -13.878], [-4.663, 3.285, -13.588], [-0.008, 0.569, -13.339], [0.322, 7.885, -13.36], [-2.537, 1.734, -12.715], [-0.876, 4.131, -12.586], [-4.271, 8.756, -12.097], [-2.461, 11.335, -11.93], [3.094, 7.178, -11.807], [-7.403, 6.709, -11.576], [-2.794, 6.587, -11.033], [0.046, 6.442, -10.993], [-2.175, 3.963, -10.13], [2.288, 4.608, -10.051], [-2.123, 8.73, -10.022], [2.093, 8.994, -10.043], [-6.605, 4.506, -9.966], [-4.459, 4.271, -8.526], [4.241, 8.628, -8.442], [0.085, 4.22, -8.433], [-4.27, 8.645, -8.362], [0.058, 8.644, -8.33], [-0.024, 10.813, -6.87], [-4.313, 6.426, -6.918], [-4.331, 10.819, -6.864], [0.012, 2.118, -6.846], [0.021, 6.417, -6.898], [2.16, 6.478, -5.344], [-2.16, 2.16, -5.344], [-2.16, 6.478, -5.344], [-2.16, 10.797, -5.344], [-6.478, 6.478, -5.344], [2.16, 8.638, -3.818], [-2.16, 4.319, -3.818], [-2.16, 8.638, -3.818], [-6.478, 4.319, -3.818], [2.16, 4.319, -3.818], [-4.319, 8.638, -2.29], [0.0, 0.0, -2.29], [0.0, 4.319, -2.29], [0.0, 8.638, -2.29], [-4.319, 4.319, -2.29], [-4.319, 10.797, -0.764], [0.0, 2.16, -0.764], [0.0, 6.478, -0.764], [-4.319, 2.16, -0.764], [-4.319, 6.478, -0.764], [-2.16, 6.478, 0.764], [-2.16, 10.797, 0.764], [-6.478, 6.478, 0.764], [2.16, 6.478, 0.764], [-2.16, 2.16, 0.764], [-2.16, 8.638, 2.29], [-6.478, 4.319, 2.29], [2.16, 4.319, 2.29], [2.16, 8.638, 2.29], [-2.16, 4.319, 2.29], [0.0, 4.319, 3.818], [0.0, 8.638, 3.818], [-4.319, 4.319, 3.818], [-4.319, 8.638, 3.818], [4.319, 8.638, 3.818], [0.0, 6.478, 5.344], [-4.319, 2.16, 5.344], [-4.319, 6.478, 5.344], [-4.319, 10.797, 5.344], [0.0, 2.16, 5.344], [-6.438, 6.529, 6.834], [2.171, 6.397, 6.948], [-2.181, 2.003, 6.814], [-2.19, 6.523, 6.89], [-2.148, 10.876, 6.894], [2.461, 8.58, 8.503], [-6.604, 8.516, 8.626], [-2.155, 4.232, 8.249], [-6.24, 4.504, 8.525], [-2.438, 8.715, 8.524], [-0.205, 5.434, 9.742], [0.031, 1.872, 9.501], [-4.586, 8.411, 10.497], [0.009, 8.576, 9.963], [-3.261, 11.268, 10.058], [-3.925, 4.525, 10.418], [-1.172, 3.453, 11.475], [-0.854, 10.863, 11.478], [-4.417, 6.54, 12.803], [-8.773, 4.481, 11.916], [0.348, 7.655, 12.613], [-1.116, 5.367, 13.459], [-5.753, 10.897, 13.064], [-2.709, 1.645, 13.119], [-6.396, 3.95, 13.478], [-2.177, 8.898, 13.222], [-7.832, 6.935, 13.7], [-3.614, 4.139, 14.358], [-4.991, 8.461, 14.925], [0.379, 7.781, 15.336], [-4.787, 13.302, 15.414], [-3.461, 10.698, 15.269], [-7.588, 9.147, 15.396], [-2.831, 6.772, 15.565], [-4.918, 2.027, 15.49], [-1.435, 3.202, 15.705], [-5.966, 5.876, 15.765], [-3.808, 4.422, 17.261], [-2.744, 1.116, 17.541], [-8.074, 6.79, 17.56], [-7.059, 3.542, 17.699], [-1.805, 8.925, 17.392], [-0.621, 5.788, 17.64], [-5.882, 10.899, 17.095], [-4.832, 7.727, 18.009], [-2.816, 6.368, 19.595], [-1.804, 3.49, 19.341], [-7.008, 9.092, 19.451], [-5.76, 5.422, 19.578], [-4.803, 2.485, 19.458], [0.739, 7.676, 19.489], [-9.285, 4.366, 19.451], [-3.946, 10.115, 19.556], [-3.708, 4.398, 21.585], [-2.69, 1.275, 21.487], [-8.161, 6.721, 21.051], [-7.011, 3.491, 21.599], [-1.644, 8.774, 20.949], [-0.52, 5.595, 21.467], [-5.992, 10.994, 21.528], [-4.944, 7.653, 21.58]]}}, {"contact_face": "(110)", "contact_strains_percent": [4.9, -4.2], "area_angstrom2": 93.3, "formula": "Ag26As47In40Y32", "electron_barrier_eV": -0.56, "hole_barrier_eV": 0.81, "interface_energy_J_per_m2": -1.33, "rough_electron_barriers_at_the_semiconductors_upper_and_lower_faces_from_the_field_in_its_middle_eV": [-0.61, -0.51], "k_mesh": [4, 2, 1], "largest_force_eV_per_angstrom": 0.075, "relaxation_settled": true, "thickest_mixed_layer_angstrom": 5.5, "contact_atoms": 58, "contact_atoms_over_3.6_angstrom_from_the_semiconductors": 21, "structure_from_the_learned_potential": {"lattice_angstrom": [[4.319, 4.319, 0.0], [-12.957, 8.638, 0.0], [-3.272, 1.635, 40.682]], "species": ["As", "Ag", "Y", "Ag", "Ag", "Y", "Ag", "Ag", "Y", "Y", "Y", "In", "As", "Ag", "Ag", "Y", "In", "Y", "As", "As", "As", "Ag", "As", "Y", "Y", "Y", "Y", "In", "As", "In", "As", "In", "As", "As", "As", "In", "In", "In", "In", "In", "As", "As", "As", "As", "As", "In", "In", "In", "In", "In", "As", "As", "As", "As", "As", "In", "In", "In", "In", "In", "As", "As", "As", "As", "As", "In", "In", "In", "In", "In", "As", "As", "As", "As", "As", "In", "In", "In", "In", "In", "As", "As", "As", "As", "As", "In", "In", "In", "In", "In", "As", "As", "As", "As", "As", "In", "In", "In", "In", "In", "Y", "As", "As", "Y", "Y", "As", "Y", "Y", "Y", "Ag", "As", "As", "As", "Ag", "Ag", "Y", "Ag", "Ag", "Y", "Y", "Ag", "Y", "Y", "Ag", "Ag", "Y", "Ag", "Y", "Ag", "Y", "Ag", "Y", "Ag", "Y", "Ag", "Y", "Ag", "Y", "Ag", "Y", "Ag", "Y", "Ag", "Y", "Ag"], "cartesian_positions_angstrom": [[-3.09, 4.682, -17.435], [-5.603, 9.917, -17.263], [-8.155, 8.268, -17.46], [-9.516, 11.084, -17.319], [-1.372, 7.187, -17.404], [-2.244, 1.512, -17.217], [-7.023, 5.468, -17.309], [0.687, 3.03, -17.069], [-11.682, 8.591, -16.204], [-4.236, 7.012, -16.066], [-1.325, 4.637, -15.295], [-4.047, 2.861, -15.035], [-0.55, 1.857, -14.873], [-9.165, 9.705, -14.954], [-6.342, 4.53, -14.828], [-9.124, 6.519, -14.478], [-6.684, 8.276, -14.587], [2.612, 3.716, -13.706], [-7.484, 11.324, -13.594], [-3.854, 5.136, -13.729], [-4.063, 8.426, -13.19], [-11.468, 9.62, -13.225], [0.283, 5.293, -12.843], [-1.169, 2.801, -12.233], [-2.144, 6.537, -11.975], [-6.221, 6.28, -12.129], [-8.576, 9.302, -11.896], [-9.799, 6.455, -11.346], [3.459, 4.543, -10.955], [1.581, 2.475, -10.784], [-6.375, 8.527, -10.152], [1.152, 5.812, -10.192], [-10.434, 8.747, -9.808], [-2.48, 4.221, -10.068], [-2.124, 8.655, -10.072], [-12.74, 8.6, -8.488], [-4.212, 8.595, -8.489], [-0.334, 4.179, -8.51], [-4.509, 4.291, -8.312], [-8.322, 8.622, -8.266], [-0.014, 2.101, -6.933], [-8.615, 6.413, -6.897], [-8.606, 10.834, -6.893], [-0.036, 6.38, -6.877], [-4.324, 6.492, -6.883], [-6.478, 10.797, -5.344], [-2.16, 6.478, -5.344], [-6.478, 6.478, -5.344], [2.16, 2.16, -5.344], [-2.16, 2.16, -5.344], [-10.797, 8.638, -3.818], [-6.478, 4.319, -3.818], [-6.478, 8.638, -3.818], [2.16, 4.319, -3.818], [-2.16, 4.319, -3.818], [-4.319, 8.638, -2.29], [0.0, 4.319, -2.29], [-4.319, 4.319, -2.29], [-8.638, 8.638, -2.29], [0.0, 0.0, -2.29], [-8.638, 6.478, -0.764], [0.0, 6.478, -0.764], [-4.319, 6.478, -0.764], [-8.638, 10.797, -0.764], [0.0, 2.16, -0.764], [-2.16, 6.478, 0.764], [2.16, 2.16, 0.764], [-2.16, 2.16, 0.764], [-6.478, 6.478, 0.764], [-6.478, 10.797, 0.764], [-6.478, 4.319, 2.29], [2.16, 4.319, 2.29], [-2.16, 4.319, 2.29], [-6.478, 8.638, 2.29], [-10.797, 8.638, 2.29], [0.0, 4.319, 3.818], [-8.638, 8.638, 3.818], [0.0, 0.0, 3.818], [-4.319, 4.319, 3.818], [-4.319, 8.638, 3.818], [0.0, 6.478, 5.344], [-8.638, 10.797, 5.344], [0.0, 2.16, 5.344], [-4.319, 6.478, 5.344], [-8.638, 6.478, 5.344], [2.139, 2.166, 6.892], [-6.481, 6.401, 6.806], [-6.44, 10.724, 6.836], [-2.152, 2.107, 6.849], [-2.179, 6.528, 6.864], [-2.176, 4.303, 8.282], [-10.512, 8.582, 8.45], [-6.661, 8.549, 8.43], [-6.556, 4.375, 8.505], [1.919, 4.326, 8.532], [-8.588, 12.726, 9.386], [-4.154, 3.905, 9.965], [-4.63, 9.03, 10.023], [-8.522, 9.755, 9.997], [-0.46, 4.888, 10.2], [-6.473, 6.3, 10.652], [-3.667, 6.486, 11.138], [0.398, 1.588, 11.483], [2.228, 3.854, 11.748], [-10.762, 7.753, 11.757], [-7.89, 8.321, 12.171], [-1.173, 7.048, 12.579], [-4.849, 8.165, 13.148], [-1.216, 2.994, 13.329], [-3.419, 5.259, 13.653], [-6.429, 5.318, 13.529], [0.73, 5.356, 13.734], [-8.793, 11.95, 13.761], [-11.499, 9.964, 13.951], [-6.986, 10.072, 13.941], [-8.273, 7.119, 14.779], [-2.93, 7.755, 15.48], [-3.23, 3.061, 15.744], [2.267, 4.115, 15.701], [-1.226, 5.328, 16.043], [-9.399, 9.881, 15.815], [-5.076, 5.622, 16.108], [-11.504, 7.73, 16.175], [-0.005, 2.158, 16.205], [-5.662, 8.95, 15.999], [-3.972, 8.471, 18.298], [-6.112, 6.277, 18.925], [-0.656, 7.626, 18.817], [-3.014, 5.561, 18.528], [-7.678, 8.878, 18.168], [-9.752, 6.717, 18.385], [-10.934, 10.294, 18.614], [-9.128, 12.777, 18.399], [-1.779, 2.509, 18.424], [0.671, 4.39, 18.434], [-4.344, 6.054, 21.352], [-2.563, 8.397, 20.976], [-1.125, 4.943, 20.91], [-3.147, 2.708, 21.48], [-8.169, 6.783, 21.147], [-5.888, 8.847, 20.687], [-7.326, 11.65, 20.649], [-9.336, 9.527, 21.173], [2.364, 4.219, 21.163], [0.022, 2.159, 20.832]]}, "structure_relaxed_in_r2scan": {"lattice_angstrom": [[4.319, 4.319, 0.0], [-12.957, 8.638, 0.0], [-3.347, 1.703, 40.722]], "species": ["As", "Ag", "Y", "Ag", "Ag", "Y", "Ag", "Ag", "Y", "Y", "Y", "In", "As", "Ag", "Ag", "Y", "In", "Y", "As", "As", "As", "Ag", "As", "Y", "Y", "Y", "Y", "In", "As", "In", "As", "In", "As", "As", "As", "In", "In", "In", "In", "In", "As", "As", "As", "As", "As", "In", "In", "In", "In", "In", "As", "As", "As", "As", "As", "In", "In", "In", "In", "In", "As", "As", "As", "As", "As", "In", "In", "In", "In", "In", "As", "As", "As", "As", "As", "In", "In", "In", "In", "In", "As", "As", "As", "As", "As", "In", "In", "In", "In", "In", "As", "As", "As", "As", "As", "In", "In", "In", "In", "In", "Y", "As", "As", "Y", "Y", "As", "Y", "Y", "Y", "Ag", "As", "As", "As", "Ag", "Ag", "Y", "Ag", "Ag", "Y", "Y", "Ag", "Y", "Y", "Ag", "Ag", "Y", "Ag", "Y", "Ag", "Y", "Ag", "Y", "Ag", "Y", "Ag", "Y", "Ag", "Y", "Ag", "Y", "Ag", "Y", "Ag", "Y", "Ag"], "cartesian_positions_angstrom": [[-3.013, 4.67, -17.394], [-5.513, 9.71, -17.324], [-8.17, 8.251, -17.445], [-9.523, 11.02, -17.24], [-1.435, 7.115, -17.636], [-2.244, 1.517, -17.294], [-6.915, 5.523, -17.333], [0.695, 3.024, -17.109], [-11.72, 8.523, -16.156], [-4.056, 6.944, -15.872], [-1.245, 4.565, -15.279], [-4.274, 3.002, -15.288], [-0.573, 1.81, -14.923], [-9.213, 9.513, -14.91], [-6.309, 4.892, -14.742], [-9.239, 6.242, -14.459], [-6.758, 7.976, -14.639], [2.589, 3.663, -13.767], [-7.552, 11.288, -13.663], [-3.653, 4.975, -13.612], [-3.899, 8.381, -13.072], [-11.516, 9.581, -13.141], [0.347, 5.32, -12.949], [-1.34, 2.81, -12.314], [-2.008, 6.55, -11.917], [-6.036, 6.348, -12.015], [-8.605, 9.262, -11.938], [-9.754, 6.446, -11.316], [3.444, 4.569, -10.999], [1.463, 2.521, -10.792], [-6.402, 8.572, -10.099], [1.142, 5.838, -10.202], [-10.45, 8.786, -9.819], [-2.449, 4.278, -10.026], [-2.11, 8.681, -10.006], [-12.757, 8.627, -8.55], [-4.222, 8.598, -8.485], [-0.285, 4.178, -8.517], [-4.466, 4.284, -8.295], [-8.372, 8.668, -8.264], [-0.016, 2.098, -6.917], [-8.617, 6.43, -6.887], [-8.608, 10.88, -6.88], [-0.033, 6.375, -6.84], [-4.323, 6.498, -6.861], [-6.478, 10.797, -5.344], [-2.16, 6.478, -5.344], [-6.478, 6.478, -5.344], [2.16, 2.16, -5.344], [-2.16, 2.16, -5.344], [-10.797, 8.638, -3.818], [-6.478, 4.319, -3.818], [-6.478, 8.638, -3.818], [2.16, 4.319, -3.818], [-2.16, 4.319, -3.818], [-4.319, 8.638, -2.29], [0.0, 4.319, -2.29], [-4.319, 4.319, -2.29], [-8.638, 8.638, -2.29], [0.0, 0.0, -2.29], [-8.638, 6.478, -0.764], [0.0, 6.478, -0.764], [-4.319, 6.478, -0.764], [-8.638, 10.797, -0.764], [0.0, 2.16, -0.764], [-2.16, 6.478, 0.764], [2.16, 2.16, 0.764], [-2.16, 2.16, 0.764], [-6.478, 6.478, 0.764], [-6.478, 10.797, 0.764], [-6.478, 4.319, 2.29], [2.16, 4.319, 2.29], [-2.16, 4.319, 2.29], [-6.478, 8.638, 2.29], [-10.797, 8.638, 2.29], [0.0, 4.319, 3.818], [-8.638, 8.638, 3.818], [0.0, 0.0, 3.818], [-4.319, 4.319, 3.818], [-4.319, 8.638, 3.818], [0.0, 6.478, 5.344], [-8.638, 10.797, 5.344], [0.0, 2.16, 5.344], [-4.319, 6.478, 5.344], [-8.638, 6.478, 5.344], [2.146, 2.151, 6.917], [-6.485, 6.418, 6.82], [-6.445, 10.735, 6.862], [-2.148, 2.09, 6.874], [-2.185, 6.517, 6.903], [-2.166, 4.279, 8.308], [-10.493, 8.592, 8.444], [-6.72, 8.57, 8.388], [-6.558, 4.389, 8.453], [1.95, 4.304, 8.523], [-8.544, 12.753, 9.437], [-4.14, 3.962, 10.034], [-4.695, 9.059, 9.954], [-8.523, 9.788, 10.065], [-0.413, 4.801, 10.205], [-6.446, 6.11, 10.777], [-3.654, 6.608, 11.112], [0.294, 1.697, 11.422], [2.259, 3.83, 11.77], [-10.735, 7.818, 11.883], [-7.837, 8.206, 12.15], [-1.15, 7.013, 12.59], [-4.813, 8.211, 13.132], [-1.184, 2.945, 13.44], [-3.353, 5.239, 13.633], [-6.351, 5.29, 13.568], [0.73, 5.316, 13.756], [-8.786, 11.967, 13.744], [-11.501, 9.981, 13.926], [-7.028, 10.017, 13.907], [-8.236, 7.078, 14.845], [-2.949, 7.726, 15.444], [-3.205, 3.047, 15.75], [2.264, 4.06, 15.706], [-1.212, 5.35, 16.09], [-9.409, 9.839, 15.754], [-5.0, 5.575, 16.103], [-11.504, 7.696, 16.142], [0.027, 2.082, 16.255], [-5.657, 8.978, 15.986], [-3.94, 8.494, 18.221], [-6.107, 6.294, 18.903], [-0.642, 7.596, 18.933], [-3.029, 5.596, 18.588], [-7.686, 8.884, 18.15], [-9.74, 6.72, 18.397], [-10.9, 10.29, 18.603], [-9.12, 12.802, 18.391], [-1.774, 2.512, 18.392], [0.695, 4.353, 18.476], [-4.399, 6.073, 21.348], [-2.674, 8.444, 20.934], [-1.122, 4.88, 20.957], [-3.214, 2.727, 21.489], [-8.15, 6.88, 21.203], [-5.79, 8.859, 20.5], [-7.338, 11.623, 20.663], [-9.446, 9.53, 21.203], [2.354, 4.265, 21.217], [0.091, 2.137, 20.759]]}}, {"contact_face": "(111)", "contact_strains_percent": [1.1, -2.7], "area_angstrom2": 111.9, "formula": "Ag30As55In48Y38", "electron_barrier_eV": -0.59, "hole_barrier_eV": 0.84, "interface_energy_J_per_m2": -1.19, "k_mesh": [4, 2, 1], "largest_force_eV_per_angstrom": 0.069, "relaxation_settled": true, "thickest_mixed_layer_angstrom": 4.1, "contact_atoms": 68, "contact_atoms_over_3.6_angstrom_from_the_semiconductors": 28, "structure_from_the_learned_potential": {"lattice_angstrom": [[-8.638, 0.0, 0.0], [-4.319, -12.957, 0.0], [-1.889, 3.405, 39.952]], "species": ["Ag", "Ag", "Ag", "Ag", "Ag", "Y", "Y", "Y", "As", "Y", "As", "Ag", "Ag", "In", "Y", "Ag", "Ag", "Ag", "As", "As", "Y", "As", "As", "In", "As", "As", "Y", "Y", "Y", "Y", "In", "Y", "As", "In", "In", "As", "In", "As", "As", "As", "In", "In", "In", "In", "In", "In", "As", "As", "As", "As", "As", "As", "In", "In", "In", "In", "In", "In", "As", "As", "As", "As", "As", "As", "In", "In", "In", "In", "In", "In", "As", "As", "As", "As", "As", "As", "In", "In", "In", "In", "In", "In", "As", "As", "As", "As", "As", "As", "In", "In", "In", "In", "In", "In", "As", "As", "As", "As", "As", "As", "In", "In", "In", "In", "In", "In", "As", "As", "As", "As", "As", "As", "In", "In", "In", "In", "Y", "In", "Y", "Y", "In", "As", "As", "As", "As", "As", "Y", "Y", "Y", "Y", "Ag", "As", "Ag", "Ag", "Ag", "Ag", "Y", "Y", "Y", "Y", "Y", "Ag", "Ag", "Ag", "Ag", "Ag", "Y", "Y", "Y", "Y", "Y", "Ag", "Ag", "Ag", "Ag", "Ag", "Y", "Y", "Y", "Y", "Y", "Ag", "Ag", "Ag", "Ag", "Ag", "Y", "Y", "Y", "Y", "Y"], "cartesian_positions_angstrom": [[-9.912, -10.375, -17.527], [-5.396, -13.168, -17.768], [-9.777, -5.169, -17.75], [-5.398, -2.745, -17.714], [-5.081, -7.785, -17.137], [-6.966, -5.046, -16.388], [-2.467, -2.716, -16.214], [-10.766, -7.713, -16.08], [-7.611, -7.707, -15.894], [-7.255, -10.488, -15.856], [-3.625, -0.301, -15.55], [-4.054, -5.3, -15.542], [-4.109, -10.021, -15.466], [-8.096, -2.106, -15.6], [-10.63, -12.551, -15.174], [-5.151, -12.645, -15.116], [-9.752, -4.987, -14.844], [-5.415, -2.747, -14.852], [-9.846, -9.974, -14.475], [-6.379, -4.965, -13.638], [-5.537, -7.659, -13.852], [-1.35, -2.537, -13.458], [-2.676, -6.656, -13.391], [-8.686, -7.739, -13.28], [-5.746, -10.608, -13.268], [-10.707, -12.469, -12.274], [-3.129, -9.643, -12.353], [-0.557, -0.148, -12.061], [-8.411, -4.268, -11.822], [-4.241, -4.599, -11.87], [-4.006, -1.426, -12.649], [-8.329, -10.847, -11.845], [-4.703, -7.442, -10.988], [-10.425, -6.727, -10.678], [-7.323, -7.202, -10.59], [-6.99, -12.815, -10.262], [-6.736, -0.935, -10.012], [-6.381, -3.683, -9.934], [-2.067, -4.209, -9.906], [-10.394, -9.23, -9.915], [-0.381, 0.011, -8.629], [-4.192, -8.673, -8.582], [-4.615, -0.052, -8.429], [-8.202, -8.821, -8.395], [-8.528, -4.274, -8.209], [-4.291, -4.28, -8.263], [-8.619, -6.561, -6.901], [-8.682, -2.03, -6.872], [-4.305, -6.546, -6.936], [-4.29, -2.123, -6.818], [-8.619, -10.898, -6.86], [-4.376, -10.821, -7.02], [-6.478, -10.797, -5.344], [-6.478, -6.478, -5.344], [-10.797, -10.797, -5.344], [-2.16, -6.478, -5.344], [-2.16, -2.16, -5.344], [-6.478, -2.16, -5.344], [-6.478, -8.638, -3.818], [-6.478, -4.319, -3.818], [-10.797, -8.638, -3.818], [-2.16, -4.319, -3.818], [-2.16, 0.0, -3.818], [-6.478, 0.0, -3.818], [0.0, 0.0, -2.29], [-4.319, -8.638, -2.29], [-4.319, 0.0, -2.29], [-8.638, -8.638, -2.29], [-8.638, -4.319, -2.29], [-4.319, -4.319, -2.29], [-4.319, -10.797, -0.764], [-4.319, -6.478, -0.764], [-8.638, -10.797, -0.764], [-8.638, -6.478, -0.764], [-8.638, -2.16, -0.764], [-4.319, -2.16, -0.764], [-6.478, -2.16, 0.764], [-10.797, -10.797, 0.764], [-2.16, -2.16, 0.764], [-6.478, -10.797, 0.764], [-6.478, -6.478, 0.764], [-10.797, -6.478, 0.764], [-6.478, 0.0, 2.29], [-10.797, -8.638, 2.29], [-2.16, 0.0, 2.29], [-6.478, -8.638, 2.29], [-6.478, -4.319, 2.29], [-2.16, -4.319, 2.29], [-4.319, -4.319, 3.818], [-4.319, 0.0, 3.818], [-8.638, -4.319, 3.818], [0.0, 0.0, 3.818], [-4.319, -8.638, 3.818], [-8.638, -8.638, 3.818], [-4.319, -2.16, 5.344], [-8.638, -10.797, 5.344], [-8.638, -2.16, 5.344], [-4.319, -10.797, 5.344], [-4.319, -6.478, 5.344], [-8.638, -6.478, 5.344], [-2.15, -6.435, 6.832], [-2.186, -2.126, 6.802], [-6.486, -6.533, 6.889], [-6.444, -2.534, 6.887], [-10.803, -10.598, 6.934], [-6.466, -10.688, 6.792], [-2.49, -4.281, 8.279], [-6.774, -12.839, 8.285], [-6.024, -8.659, 8.395], [-6.664, -4.537, 8.673], [-10.737, -8.416, 8.612], [-11.132, -12.22, 9.164], [-4.895, -1.305, 9.242], [-8.328, -9.039, 9.547], [-9.0, -3.537, 9.583], [-0.384, -0.697, 9.696], [-4.089, -9.936, 10.168], [-8.239, -11.796, 10.508], [-4.35, -4.203, 10.401], [-10.681, -7.064, 11.549], [-5.174, -7.083, 11.776], [-7.892, -7.152, 11.617], [-1.819, -3.997, 11.955], [-5.443, -12.038, 11.978], [-10.685, -9.848, 12.233], [-5.73, -2.393, 12.126], [-11.109, -12.613, 12.216], [-3.064, -1.332, 12.494], [-7.608, -4.517, 12.525], [-7.672, -9.75, 12.728], [-4.636, -9.567, 13.34], [-2.823, -6.872, 14.268], [-4.811, -4.626, 13.864], [-8.811, -1.811, 14.182], [-8.638, -7.073, 14.305], [-8.802, -12.174, 14.37], [-1.778, -4.345, 14.875], [-5.733, -7.256, 15.022], [-10.608, -9.591, 15.044], [-5.701, -12.038, 14.925], [-5.817, -1.964, 15.0], [-7.398, -4.63, 15.64], [-7.635, -9.567, 15.876], [-2.904, -1.605, 15.866], [-11.568, -12.385, 16.107], [-3.153, -7.162, 16.778], [-4.636, -9.737, 17.429], [-8.768, -6.971, 17.251], [-4.557, -4.453, 17.168], [-8.739, -2.024, 17.135], [-8.717, -12.15, 17.242], [-5.85, -7.026, 18.182], [-1.657, -4.527, 18.128], [-5.911, -1.807, 18.139], [-5.828, -12.467, 18.072], [-10.327, -9.483, 18.198], [-11.608, -12.215, 19.21], [-7.46, -9.582, 19.238], [-3.087, -7.002, 19.561], [-7.257, -4.475, 19.31], [-3.047, -1.941, 19.184], [-4.531, -9.568, 20.558], [-8.841, -7.119, 20.55], [-4.422, -4.473, 20.744], [-8.776, -1.778, 20.301], [-8.824, -12.227, 20.572], [-5.906, -1.889, 21.381], [-5.892, -12.193, 21.175], [-10.278, -9.639, 21.531], [-6.048, -7.053, 21.546], [-1.396, -4.41, 21.313]]}, "structure_relaxed_in_r2scan": {"lattice_angstrom": [[-8.638, 0.0, 0.0], [-4.319, -12.957, 0.0], [-1.918, 3.353, 39.946]], "species": ["Ag", "Ag", "Ag", "Ag", "Ag", "Y", "Y", "Y", "As", "Y", "As", "Ag", "Ag", "In", "Y", "Ag", "Ag", "Ag", "As", "As", "Y", "As", "As", "In", "As", "As", "Y", "Y", "Y", "Y", "In", "Y", "As", "In", "In", "As", "In", "As", "As", "As", "In", "In", "In", "In", "In", "In", "As", "As", "As", "As", "As", "As", "In", "In", "In", "In", "In", "In", "As", "As", "As", "As", "As", "As", "In", "In", "In", "In", "In", "In", "As", "As", "As", "As", "As", "As", "In", "In", "In", "In", "In", "In", "As", "As", "As", "As", "As", "As", "In", "In", "In", "In", "In", "In", "As", "As", "As", "As", "As", "As", "In", "In", "In", "In", "In", "In", "As", "As", "As", "As", "As", "As", "In", "In", "In", "In", "Y", "In", "Y", "Y", "In", "As", "As", "As", "As", "As", "Y", "Y", "Y", "Y", "Ag", "As", "Ag", "Ag", "Ag", "Ag", "Y", "Y", "Y", "Y", "Y", "Ag", "Ag", "Ag", "Ag", "Ag", "Y", "Y", "Y", "Y", "Y", "Ag", "Ag", "Ag", "Ag", "Ag", "Y", "Y", "Y", "Y", "Y", "Ag", "Ag", "Ag", "Ag", "Ag", "Y", "Y", "Y", "Y", "Y"], "cartesian_positions_angstrom": [[-9.9, -10.363, -17.506], [-5.368, -13.094, -17.792], [-9.754, -5.153, -17.759], [-5.345, -2.746, -17.698], [-5.048, -7.771, -17.109], [-6.97, -5.033, -16.396], [-2.444, -2.698, -16.211], [-10.768, -7.715, -16.071], [-7.568, -7.719, -15.924], [-7.203, -10.483, -15.865], [-3.613, -0.289, -15.506], [-4.046, -5.292, -15.571], [-4.051, -10.05, -15.469], [-8.064, -2.1, -15.538], [-10.596, -12.516, -15.188], [-5.13, -12.646, -15.125], [-9.77, -4.992, -14.855], [-5.392, -2.798, -14.828], [-9.833, -9.945, -14.428], [-6.46, -4.981, -13.605], [-5.529, -7.644, -13.88], [-1.333, -2.524, -13.447], [-2.657, -6.653, -13.332], [-8.674, -7.705, -13.325], [-5.72, -10.594, -13.265], [-10.676, -12.442, -12.257], [-3.132, -9.622, -12.302], [-0.535, -0.142, -12.075], [-8.455, -4.254, -11.78], [-4.259, -4.609, -11.883], [-4.035, -1.422, -12.643], [-8.311, -10.742, -11.831], [-4.789, -7.402, -10.995], [-10.437, -6.767, -10.594], [-7.396, -7.204, -10.652], [-6.97, -12.748, -10.266], [-6.694, -0.929, -9.998], [-6.426, -3.689, -9.899], [-2.111, -4.176, -9.872], [-10.454, -9.324, -9.832], [-0.364, 0.021, -8.658], [-4.23, -8.673, -8.617], [-4.574, -0.036, -8.437], [-8.163, -8.842, -8.438], [-8.556, -4.274, -8.208], [-4.306, -4.283, -8.26], [-8.62, -6.573, -6.901], [-8.682, -2.026, -6.862], [-4.315, -6.554, -6.923], [-4.292, -2.121, -6.808], [-8.622, -10.891, -6.836], [-4.382, -10.821, -6.991], [-6.478, -10.797, -5.344], [-6.478, -6.478, -5.344], [-10.797, -10.797, -5.344], [-2.16, -6.478, -5.344], [-2.16, -2.16, -5.344], [-6.478, -2.16, -5.344], [-6.478, -8.638, -3.818], [-6.478, -4.319, -3.818], [-10.797, -8.638, -3.818], [-2.16, -4.319, -3.818], [-2.16, 0.0, -3.818], [-6.478, 0.0, -3.818], [0.0, 0.0, -2.29], [-4.319, -8.638, -2.29], [-4.319, 0.0, -2.29], [-8.638, -8.638, -2.29], [-8.638, -4.319, -2.29], [-4.319, -4.319, -2.29], [-4.319, -10.797, -0.764], [-4.319, -6.478, -0.764], [-8.638, -10.797, -0.764], [-8.638, -6.478, -0.764], [-8.638, -2.16, -0.764], [-4.319, -2.16, -0.764], [-6.478, -2.16, 0.764], [-10.797, -10.797, 0.764], [-2.16, -2.16, 0.764], [-6.478, -10.797, 0.764], [-6.478, -6.478, 0.764], [-10.797, -6.478, 0.764], [-6.478, 0.0, 2.29], [-10.797, -8.638, 2.29], [-2.16, 0.0, 2.29], [-6.478, -8.638, 2.29], [-6.478, -4.319, 2.29], [-2.16, -4.319, 2.29], [-4.319, -4.319, 3.818], [-4.319, 0.0, 3.818], [-8.638, -4.319, 3.818], [0.0, 0.0, 3.818], [-4.319, -8.638, 3.818], [-8.638, -8.638, 3.818], [-4.319, -2.16, 5.344], [-8.638, -10.797, 5.344], [-8.638, -2.16, 5.344], [-4.319, -10.797, 5.344], [-4.319, -6.478, 5.344], [-8.638, -6.478, 5.344], [-2.146, -6.44, 6.852], [-2.193, -2.13, 6.79], [-6.488, -6.522, 6.925], [-6.446, -2.464, 6.959], [-10.81, -10.608, 6.956], [-6.46, -10.688, 6.807], [-2.539, -4.268, 8.242], [-6.826, -12.851, 8.246], [-6.022, -8.664, 8.39], [-6.704, -4.525, 8.676], [-10.735, -8.43, 8.604], [-11.152, -12.218, 9.172], [-4.921, -1.314, 9.255], [-8.328, -9.026, 9.564], [-9.054, -3.548, 9.592], [-0.429, -0.69, 9.685], [-4.079, -9.904, 10.228], [-8.23, -11.803, 10.506], [-4.364, -4.231, 10.432], [-10.655, -7.065, 11.633], [-5.179, -7.069, 11.772], [-7.863, -7.16, 11.614], [-1.819, -4.028, 11.964], [-5.413, -12.021, 11.984], [-10.659, -9.864, 12.226], [-5.719, -2.384, 12.121], [-11.106, -12.607, 12.219], [-3.007, -1.323, 12.512], [-7.609, -4.493, 12.571], [-7.659, -9.776, 12.744], [-4.618, -9.495, 13.375], [-2.745, -6.903, 14.316], [-4.829, -4.632, 13.916], [-8.793, -1.812, 14.253], [-8.582, -7.076, 14.316], [-8.782, -12.174, 14.369], [-1.768, -4.356, 14.907], [-5.702, -7.241, 15.051], [-10.572, -9.601, 15.064], [-5.679, -12.024, 14.951], [-5.795, -1.934, 14.997], [-7.393, -4.619, 15.681], [-7.613, -9.564, 15.887], [-2.876, -1.601, 15.885], [-11.544, -12.403, 16.125], [-3.136, -7.147, 16.814], [-4.613, -9.728, 17.455], [-8.743, -6.971, 17.26], [-4.553, -4.439, 17.199], [-8.723, -2.047, 17.152], [-8.689, -12.136, 17.218], [-5.826, -7.028, 18.198], [-1.647, -4.523, 18.118], [-5.894, -1.778, 18.136], [-5.786, -12.494, 18.067], [-10.32, -9.471, 18.214], [-11.584, -12.207, 19.222], [-7.474, -9.615, 19.234], [-3.073, -7.023, 19.58], [-7.251, -4.466, 19.301], [-3.05, -1.925, 19.19], [-4.529, -9.558, 20.549], [-8.856, -7.152, 20.568], [-4.419, -4.494, 20.726], [-8.805, -1.777, 20.305], [-8.824, -12.258, 20.602], [-5.918, -1.928, 21.394], [-5.886, -12.192, 21.182], [-10.278, -9.673, 21.536], [-6.05, -7.033, 21.516], [-1.408, -4.432, 21.284]]}}, {"contact_face": "(110)", "contact_strains_percent": [3.2, -2.7], "area_angstrom2": 111.9, "formula": "Ag31As54In48Y38", "electron_barrier_eV": -0.52, "hole_barrier_eV": 0.77, "interface_energy_J_per_m2": -1.2, "k_mesh": [4, 2, 1], "largest_force_eV_per_angstrom": 0.065, "relaxation_settled": true, "thickest_mixed_layer_angstrom": 3.3, "contact_atoms": 69, "contact_atoms_over_3.6_angstrom_from_the_semiconductors": 28, "structure_from_the_learned_potential": {"lattice_angstrom": [[8.638, 0.0, 0.0], [0.0, 12.957, 0.0], [1.536, -2.561, 40.028]], "species": ["Ag", "Ag", "Y", "Y", "Ag", "Ag", "Y", "Ag", "Y", "Ag", "Y", "Y", "As", "As", "As", "As", "As", "Y", "As", "Ag", "Y", "Y", "Y", "Y", "Ag", "Y", "In", "Y", "In", "In", "As", "In", "In", "In", "As", "As", "As", "As", "As", "In", "In", "In", "In", "In", "In", "As", "As", "As", "As", "As", "As", "In", "In", "In", "In", "In", "In", "As", "As", "As", "As", "As", "As", "In", "In", "In", "In", "In", "In", "As", "As", "As", "As", "As", "As", "In", "In", "In", "In", "In", "In", "As", "As", "As", "As", "As", "As", "In", "In", "In", "In", "In", "In", "As", "As", "As", "As", "As", "As", "In", "In", "In", "In", "In", "In", "As", "As", "As", "As", "As", "In", "As", "In", "In", "In", "In", "Y", "Y", "Y", "As", "In", "Ag", "Ag", "Y", "As", "Y", "Y", "Ag", "Y", "Ag", "As", "As", "As", "As", "Ag", "Y", "Y", "Y", "Y", "Ag", "Ag", "Ag", "Y", "Y", "Ag", "Ag", "Ag", "Y", "Ag", "Y", "Ag", "Y", "Ag", "Y", "Ag", "Y", "Ag", "Y", "Ag", "Y", "Ag", "Y", "Ag", "Y", "Ag", "Y", "Ag", "Y", "Ag", "Y", "Ag"], "cartesian_positions_angstrom": [[8.22, 6.73, -17.013], [2.774, 4.226, -16.81], [5.692, 11.844, -16.832], [2.566, 0.802, -16.739], [5.628, 2.14, -16.755], [5.519, 8.674, -16.527], [0.239, 9.931, -16.834], [8.237, 0.466, -16.898], [5.482, 5.418, -16.198], [3.059, 10.618, -16.101], [8.506, 3.621, -16.206], [2.56, 7.337, -15.965], [0.807, 1.567, -14.607], [7.322, 10.611, -14.655], [4.14, 12.878, -14.52], [1.429, 5.219, -14.278], [6.3, 3.38, -14.257], [7.852, 7.449, -14.232], [4.84, 7.325, -13.986], [1.637, 9.476, -13.932], [3.437, 2.89, -14.054], [6.882, 0.485, -13.808], [4.781, 10.166, -13.521], [1.73, 12.641, -12.853], [5.739, 5.348, -12.597], [0.064, 3.603, -12.302], [8.222, 10.04, -12.05], [2.488, 6.756, -12.138], [2.634, 10.255, -11.187], [5.64, 2.351, -11.334], [8.029, 0.968, -11.189], [2.735, 2.071, -11.121], [7.718, 6.943, -11.153], [5.867, 11.745, -10.833], [2.137, 4.517, -10.165], [6.492, 4.607, -10.088], [6.462, 8.952, -9.887], [2.346, 12.668, -9.868], [2.138, 8.2, -9.696], [0.059, 0.131, -8.572], [4.659, 12.824, -8.45], [0.061, 4.399, -8.439], [4.288, 4.286, -8.464], [-0.046, 8.757, -8.261], [4.34, 8.566, -8.259], [4.348, 2.091, -6.97], [4.334, 6.372, -6.843], [4.323, 10.761, -6.823], [-0.007, 2.217, -6.95], [-0.016, 6.515, -6.862], [-0.016, 10.977, -6.898], [6.478, 10.797, -5.344], [6.478, 2.16, -5.344], [6.478, 6.478, -5.344], [2.16, 10.797, -5.344], [2.16, 2.16, -5.344], [2.16, 6.478, -5.344], [6.478, 0.0, -3.818], [6.478, 4.319, -3.818], [6.478, 8.638, -3.818], [2.16, 0.0, -3.818], [2.16, 4.319, -3.818], [2.16, 8.638, -3.818], [0.0, 8.638, -2.29], [0.0, 0.0, -2.29], [0.0, 4.319, -2.29], [4.319, 8.638, -2.29], [4.319, 0.0, -2.29], [4.319, 4.319, -2.29], [0.0, 10.797, -0.764], [0.0, 2.16, -0.764], [0.0, 6.478, -0.764], [4.319, 10.797, -0.764], [4.319, 2.16, -0.764], [4.319, 6.478, -0.764], [2.16, 6.478, 0.764], [2.16, 10.797, 0.764], [2.16, 2.16, 0.764], [6.478, 6.478, 0.764], [6.478, 10.797, 0.764], [6.478, 2.16, 0.764], [2.16, 8.638, 2.29], [2.16, 0.0, 2.29], [2.16, 4.319, 2.29], [6.478, 8.638, 2.29], [6.478, 0.0, 2.29], [6.478, 4.319, 2.29], [4.319, 4.319, 3.818], [4.319, 8.638, 3.818], [4.319, 0.0, 3.818], [0.0, 4.319, 3.818], [0.0, 8.638, 3.818], [0.0, 0.0, 3.818], [4.319, 6.478, 5.344], [4.319, 10.797, 5.344], [4.319, 2.16, 5.344], [0.0, 6.478, 5.344], [0.0, 10.797, 5.344], [0.0, 2.16, 5.344], [6.473, 2.127, 6.882], [6.499, 6.583, 6.942], [6.472, 10.822, 6.827], [2.139, 2.223, 6.8], [2.17, 6.437, 6.853], [2.144, 10.834, 6.874], [6.919, 12.907, 8.323], [2.482, 4.28, 8.411], [2.33, 0.108, 8.444], [6.202, 8.802, 8.561], [1.979, 8.618, 8.569], [5.349, 3.446, 9.237], [7.318, 5.319, 9.225], [4.72, 12.843, 9.722], [4.009, 9.92, 9.916], [8.446, 9.557, 9.977], [0.203, 12.663, 10.239], [1.136, 6.21, 10.386], [2.604, 2.355, 10.519], [5.782, 7.071, 10.901], [3.66, 5.182, 11.171], [8.071, 3.42, 11.408], [5.971, 1.483, 11.724], [2.03, 8.949, 11.908], [4.111, 11.8, 12.639], [7.335, 5.865, 12.943], [7.796, 9.696, 13.004], [5.178, 3.992, 13.17], [1.802, 4.303, 13.133], [0.48, 0.974, 13.202], [3.435, 6.79, 13.183], [4.926, 9.02, 13.102], [3.419, 1.652, 13.343], [6.735, 12.282, 13.529], [1.525, 11.275, 13.596], [0.796, 7.142, 13.745], [2.657, 9.21, 15.112], [5.731, 7.135, 15.244], [5.602, 0.992, 15.441], [8.404, 4.797, 15.434], [5.621, 10.273, 15.671], [2.651, 12.757, 15.704], [2.763, 5.928, 15.749], [2.681, 2.918, 15.835], [8.407, 11.617, 15.912], [8.501, 1.802, 16.115], [8.325, 8.526, 15.928], [5.552, 4.027, 16.143], [1.353, 0.748, 18.418], [4.267, 1.806, 18.212], [1.265, 7.173, 18.107], [4.022, 8.392, 17.73], [7.047, 2.938, 18.508], [1.24, 4.122, 18.208], [4.155, 11.576, 18.062], [6.912, 12.869, 18.196], [6.842, 9.207, 18.35], [1.315, 10.25, 18.032], [4.227, 5.245, 18.377], [7.093, 6.095, 17.964], [8.457, 11.572, 20.625], [2.6, 12.78, 21.112], [8.275, 5.218, 20.803], [2.536, 6.025, 20.686], [5.564, 0.664, 20.859], [8.484, 1.835, 21.165], [2.745, 9.465, 20.523], [5.608, 10.477, 20.78], [5.349, 7.138, 21.132], [8.553, 8.278, 20.7], [2.725, 2.974, 20.772], [5.553, 3.92, 21.306]]}, "structure_relaxed_in_r2scan": {"lattice_angstrom": [[8.638, 0.0, 0.0], [0.0, 12.957, 0.0], [1.487, -2.558, 40.004]], "species": ["Ag", "Ag", "Y", "Y", "Ag", "Ag", "Y", "Ag", "Y", "Ag", "Y", "Y", "As", "As", "As", "As", "As", "Y", "As", "Ag", "Y", "Y", "Y", "Y", "Ag", "Y", "In", "Y", "In", "In", "As", "In", "In", "In", "As", "As", "As", "As", "As", "In", "In", "In", "In", "In", "In", "As", "As", "As", "As", "As", "As", "In", "In", "In", "In", "In", "In", "As", "As", "As", "As", "As", "As", "In", "In", "In", "In", "In", "In", "As", "As", "As", "As", "As", "As", "In", "In", "In", "In", "In", "In", "As", "As", "As", "As", "As", "As", "In", "In", "In", "In", "In", "In", "As", "As", "As", "As", "As", "As", "In", "In", "In", "In", "In", "In", "As", "As", "As", "As", "As", "In", "As", "In", "In", "In", "In", "Y", "Y", "Y", "As", "In", "Ag", "Ag", "Y", "As", "Y", "Y", "Ag", "Y", "Ag", "As", "As", "As", "As", "Ag", "Y", "Y", "Y", "Y", "Ag", "Ag", "Ag", "Y", "Y", "Ag", "Ag", "Ag", "Y", "Ag", "Y", "Ag", "Y", "Ag", "Y", "Ag", "Y", "Ag", "Y", "Ag", "Y", "Ag", "Y", "Ag", "Y", "Ag", "Y", "Ag", "Y", "Ag", "Y", "Ag"], "cartesian_positions_angstrom": [[8.275, 6.713, -16.98], [2.799, 4.244, -16.823], [5.7, 11.868, -16.791], [2.605, 0.812, -16.737], [5.705, 2.176, -16.816], [5.462, 8.684, -16.527], [0.214, 9.962, -16.816], [8.269, 0.432, -16.885], [5.515, 5.406, -16.167], [3.064, 10.617, -16.149], [8.53, 3.587, -16.247], [2.584, 7.375, -16.017], [0.818, 1.552, -14.63], [7.331, 10.586, -14.623], [4.136, 12.867, -14.463], [1.444, 5.229, -14.318], [6.304, 3.34, -14.222], [7.835, 7.517, -14.22], [4.842, 7.315, -13.945], [1.687, 9.459, -13.974], [3.463, 2.866, -14.07], [6.894, 0.489, -13.801], [4.764, 10.161, -13.522], [1.726, 12.663, -12.837], [5.693, 5.308, -12.585], [0.092, 3.595, -12.385], [8.356, 9.989, -12.056], [2.48, 6.771, -12.169], [2.675, 10.29, -11.16], [5.631, 2.395, -11.261], [8.021, 1.003, -11.222], [2.728, 2.095, -11.132], [7.691, 6.898, -11.18], [5.901, 11.753, -10.863], [2.114, 4.508, -10.126], [6.429, 4.627, -10.0], [6.471, 8.922, -9.907], [2.37, 12.702, -9.833], [2.149, 8.213, -9.693], [0.055, 0.154, -8.611], [4.688, 12.836, -8.466], [0.029, 4.383, -8.444], [4.255, 4.295, -8.434], [-0.046, 8.773, -8.281], [4.371, 8.562, -8.273], [4.333, 2.083, -6.934], [4.322, 6.385, -6.817], [4.32, 10.772, -6.82], [-0.011, 2.209, -6.93], [-0.015, 6.524, -6.862], [-0.013, 10.986, -6.892], [6.478, 10.797, -5.344], [6.478, 2.16, -5.344], [6.478, 6.478, -5.344], [2.16, 10.797, -5.344], [2.16, 2.16, -5.344], [2.16, 6.478, -5.344], [6.478, 0.0, -3.818], [6.478, 4.319, -3.818], [6.478, 8.638, -3.818], [2.16, 0.0, -3.818], [2.16, 4.319, -3.818], [2.16, 8.638, -3.818], [0.0, 8.638, -2.29], [0.0, 0.0, -2.29], [0.0, 4.319, -2.29], [4.319, 8.638, -2.29], [4.319, 0.0, -2.29], [4.319, 4.319, -2.29], [0.0, 10.797, -0.764], [0.0, 2.16, -0.764], [0.0, 6.478, -0.764], [4.319, 10.797, -0.764], [4.319, 2.16, -0.764], [4.319, 6.478, -0.764], [2.16, 6.478, 0.764], [2.16, 10.797, 0.764], [2.16, 2.16, 0.764], [6.478, 6.478, 0.764], [6.478, 10.797, 0.764], [6.478, 2.16, 0.764], [2.16, 8.638, 2.29], [2.16, 0.0, 2.29], [2.16, 4.319, 2.29], [6.478, 8.638, 2.29], [6.478, 0.0, 2.29], [6.478, 4.319, 2.29], [4.319, 4.319, 3.818], [4.319, 8.638, 3.818], [4.319, 0.0, 3.818], [0.0, 4.319, 3.818], [0.0, 8.638, 3.818], [0.0, 0.0, 3.818], [4.319, 6.478, 5.344], [4.319, 10.797, 5.344], [4.319, 2.16, 5.344], [0.0, 6.478, 5.344], [0.0, 10.797, 5.344], [0.0, 2.16, 5.344], [6.471, 2.195, 6.927], [6.502, 6.579, 6.979], [6.472, 10.838, 6.853], [2.141, 2.208, 6.817], [2.169, 6.449, 6.858], [2.148, 10.83, 6.886], [6.926, 12.929, 8.298], [2.464, 4.285, 8.403], [2.328, 0.083, 8.446], [6.134, 8.81, 8.523], [1.914, 8.614, 8.512], [5.384, 3.455, 9.263], [7.295, 5.384, 9.288], [4.75, 12.906, 9.725], [3.937, 9.922, 9.901], [8.392, 9.485, 10.003], [0.206, 12.599, 10.25], [1.154, 6.261, 10.36], [2.648, 2.4, 10.531], [5.771, 7.15, 10.952], [3.664, 5.226, 11.186], [8.116, 3.473, 11.458], [6.079, 1.51, 11.715], [2.037, 9.001, 11.948], [4.135, 11.756, 12.602], [7.331, 5.878, 12.954], [7.825, 9.669, 13.047], [5.167, 4.011, 13.168], [1.785, 4.344, 13.17], [0.496, 1.002, 13.214], [3.433, 6.838, 13.204], [4.974, 9.028, 13.226], [3.475, 1.609, 13.331], [6.741, 12.26, 13.542], [1.568, 11.312, 13.636], [0.809, 7.148, 13.761], [2.643, 9.239, 15.169], [5.728, 7.122, 15.279], [5.598, 0.966, 15.436], [8.398, 4.815, 15.467], [5.674, 10.246, 15.691], [2.641, 12.772, 15.716], [2.767, 5.921, 15.767], [2.67, 2.931, 15.803], [8.409, 11.614, 15.921], [8.488, 1.835, 16.12], [8.327, 8.505, 15.956], [5.564, 3.992, 16.139], [1.345, 0.764, 18.398], [4.272, 1.815, 18.183], [1.264, 7.165, 18.126], [4.023, 8.404, 17.759], [7.038, 2.929, 18.51], [1.237, 4.121, 18.207], [4.162, 11.582, 18.105], [6.91, 12.897, 18.201], [6.866, 9.198, 18.352], [1.31, 10.209, 18.044], [4.226, 5.245, 18.34], [7.084, 6.102, 17.979], [8.47, 11.582, 20.612], [2.61, 12.782, 21.079], [8.266, 5.171, 20.839], [2.544, 6.015, 20.713], [5.554, 0.67, 20.86], [8.485, 1.791, 21.165], [2.729, 9.447, 20.54], [5.612, 10.492, 20.766], [5.381, 7.15, 21.095], [8.53, 8.233, 20.706], [2.722, 2.963, 20.735], [5.526, 3.911, 21.337]]}}], "notes_on_the_results": {"notes": ["in cells 1, 2, 3 and 4 the two interfaces together are rich in the semiconductor's anions, as the search could choose among a face's endings and add atoms; a real contact with fewer to draw on could have another barrier", "at electron barriers under 0.11 eV the Fermi level is inside r²SCAN's own conduction band, whose electrons may hold the barrier up", "in all of its cells the two crystals have mixed, so the interface isn't abrupt: the barrier there is that of the mixed layer found, and not of the contact's own crystal and face, and the interface energy includes the heat of that reaction, as far as this thin cell and short search let it go", "the search could add or remove atoms at the chemical potentials given, as if from a reservoir, and the interface energy includes what that gained; had the two crystals been their only source, with pure elements left over, the same cells would give −0.95 J/m², or less if those elements reacted in turn"]}, "run_times": ["structure search with the learned potential PET-MAD, 6 runs (108 to 171 atoms): 368 to 929 s each on 16 vCPUs (AMD EPYC, Intel Xeon).", "r²SCAN relaxation in our DFT code, 2 runs (144 to 145 atoms): 322 to 460 s each on 16 vCPUs (AMD EPYC).", "r²SCAN single point in our DFT code (144 atoms): 444 s on 60 vCPUs (AMD EPYC).", "r²SCAN single point in our DFT code, 3 runs (145 to 171 atoms): 80 to 125 s each on 60 vCPUs (AMD EPYC).", "r²SCAN relaxation in our DFT code, 2 runs (171 atoms): 120 to 167 s each on 60 vCPUs (AMD EPYC)."]}